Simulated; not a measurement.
{"formula": "AuIn6Bi2", "space_group": "P2/m", "property": "Mössbauer parameters", "of": {"nucleus": "197Au"}, "method": {"name": "r²SCAN+rVV10", "program": "dft", "known_error": "Those of linear gold(I) were 11 to 38% too small, and those of square-planar gold(III) up to 1.9 mm/s off, most of all where the measured one is near zero."}, "notes": ["Spin–orbit coupling is left out, which can move the gradients at and beside Au, In and Bi. In our tests it moved some heavy elements' by next to nothing, and Bi's in Bi₂Se₃ by over half.", "Where the asymmetry is near 1, the signs and Vzz's axis say little.", "The line was fitted to shifts from −1.47 to +2.45 mm/s, so one outside that range may be further off."], "structure": {"cell": {"a": 7.64, "b": 4.605, "c": 8.473, "beta": 120.44}, "sites": [["Au", "1a", 0, 0, 0], ["In", "2m", 0.281, 0, 0.8742], ["In", "2m", 0.3963, 0, 0.2991], ["In", "2n", 0.0475, 0.5, 0.2199], ["Bi", "2n", 0.2981, 0.5, 0.6378]], "relaxed_in": "r²SCAN+rVV10", "starting_structure": "a calculated one from the Alexandria database"}, "values": {"sites": {"Au": {"isomer_shift_mm_per_s": null, "quadrupole_splitting_mm_per_s": -0.19, "Vzz_1e21_V_per_m2": -1.65, "asymmetry": 0.81, "Vzz_axis": "along b"}}}, "ground_state": {"method": "r²SCAN+rVV10", "program": "dft", "energy_above_hull_meV_per_atom": 73, "magnetic_order": "none"}, "notes_on_the_results": {"notes": ["The parameters are for atoms at rest. Velocities are for the γ ray of 77.3 keV. The splitting has the sign of eQVzz, for the ground level's tabulated quadrupole moment Q of +547 mb (Stone, IAEA, INDC(NDS)-0833, 2021).", "At Au the isomer shift comes out as +2.83 mm/s.", "At Au, a coarser mesh of k-points changes the quadrupole splitting by 0.01 mm/s.", "By Löwdin's projections in the DFT code, Au's d orbitals hold 9.59 electrons, and dxy + dx²−y² − (dxz + dyz)/2 − dz² is −0.02, with z along the axis of Vzz. These counts move charge from anions to cations, so they compare only between sites with like neighbours, and to about 0.03 electron. A positive imbalance makes Vzz more positive, but uneven p orbitals, which aren't counted, often outweigh it.", "The isomer shift is against a source in Pt, from the density at the nucleus by a straight line that is fitted to the measured shifts of 12 sites. It misses those by nearly a fifth of their range, so the shift isn't given as a value."]}, "run_times": {"this_property": ["r²SCAN+rVV10 single point with electric field gradients (9 atoms, 1,650 k-points): 28 s on 16 vCPUs (Intel Xeon).", "r²SCAN+rVV10 single point with electric field gradients on a coarser k-mesh as a check (9 atoms, 770 k-points): 1.8 min on 4 vCPUs (Intel Xeon).", "r²SCAN+rVV10 single point (9 atoms, 378 k-points): 16 s on 16 vCPUs (AMD EPYC).", "Together these used 19 vCPU-minutes."]}}